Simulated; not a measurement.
{"formula": "Mg3VO4", "space_group": "Pm-3m", "property": "magnetic ground state among collinear orders", "method": {"name": "r²SCAN+U (U = 1 eV on V)", "program": "dft", "known_error": "On oxides and halides with a U in our tests, it told rightly whether a magnet has a net moment or is an antiferromagnet in 158 of 184, missed measured ordered moments by 0.3 μB on average, and gave an order to 10 of 11 that really have none. Its competing phases and elements may have used one too. Put on one zero, their energies agreed within 0.13 meV per atom in nine of ten, but about one magnetic run in fifty ended in another state."}, "notes": ["The moments are spins alone, and a site's is that within a sphere whose radius is about 0.4 of its atom's shortest bond.", "In our tests on oxides, the gap in r²SCAN with a U missed measured ones by 0.5 eV on average, and was about as often too wide as too narrow."], "caution": "Some of these results are doubtful; see the notes after them.", "structure": {"cell": {"a": 4.243}, "sites": [["Mg", "3c", 0, 0.5, 0.5], ["V", "1a", 0, 0, 0], ["O", "1b", 0.5, 0.5, 0.5], ["O", "3d", 0.5, 0, 0]], "relaxed_in": "r²SCAN+U (U = 1 eV on V)", "starting_structure": "a calculated one from the Alexandria database"}, "values": {"magnetic_order": "antiferromagnetic", "kind_of_order_is_decided_in_this_method": true, "net_moment_μB_per_formula_unit": 0.0, "site_moments_μB": {"V": [2.19, -2.19]}, "list_of_orders": [{"order": "the ground state's order (spins opposed in all of the V–V pairs at 4.25 Å)", "energy_meV_per_magnetic_atom": -106}, {"order": "spins opposed in 2/3 of the V–V pairs at 4.25 Å", "energy_meV_per_magnetic_atom": -72}, {"order": "spins opposed in 1/3 of the V–V pairs at 4.25 Å", "energy_meV_per_magnetic_atom": -37}, {"order": "parallel spins", "energy_meV_per_magnetic_atom": 0}]}, "ground_state": {"method": "r²SCAN+U", "program": "dft", "energy_above_hull_meV_per_atom": 18}, "notes_on_the_results": {"notes": ["By their coarse meshes of k-points, the list's energies can be several meV off.", "Another structure of this formula, one from OQMD in space group P2/c, lies 14 meV per atom below the crystal.", "The lowest calculated mixture of competing phases rests on the fitted energy of V, with which that metal's compounds are usually off by 0.1 eV for each of its atoms, and seldom by over 0.3. Alloys and other metal-rich compounds of V are left out in r²SCAN+U, and one of them might lower the mixture.", "Spins are opposed in all of the V–V pairs at 4.24 Å and in none at 6.00 Å. The spins form alternating (111) layers, 2.4 Å apart. The pairs that O bridges at over 140° are V–O–V at 4.24 Å (180°), all opposed.", "This is the lowest state found from five collinear starts. The list's distances and energies, per V, are from rougher runs with fewer k-points, on the structure relaxed from parallel spins. With the two compared states relaxed and with the full k-points, this state lies 107 meV per V below parallel spins. The list leaves out the state without moments, which lies at +2524."]}}